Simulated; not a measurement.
{"formula": "Mn4SiSb2", "space_group": "I4/mcm", "property": "Mössbauer parameters", "of": {"nucleus": "121Sb"}, "method": {"name": "r²SCAN", "program": "dft", "known_error": "In our tests its isomer shifts missed 16 measured ones by 0.5 mm/s on average, and its quadrupole couplings missed 83 measured ones of various elements, three of them Sb's, by 10% in the median."}, "notes": ["The parameters are for atoms at rest. Velocities are for the γ ray of 37.13 keV. The coupling is eQVzz, for the ground level's tabulated quadrupole moment Q of −543 mb (Stone, IAEA, INDC(NDS)-0833, 2021).", "The hyperfine field rests on the calculated magnetic order, leaves out its orbital and dipolar parts, and isn't given as a value. At Sb in Pd₂MnSb it was 15% too large (Phys. Rev. C 13, OSTI 7362589).", "The isomer shift is against InSb, from the density at the nucleus by a straight line that is fitted to the measured shifts of 16 sites. In our tests that line put InSb itself at +0.47 mm/s, and not at zero. How well it ranks similar crystals hasn't been tested.", "Spin–orbit coupling is left out, which can move the gradients at and beside Sb. In our tests it moved some heavy elements' by next to nothing, and Bi's in Bi₂Se₃ by over half.", "The gradients are those of the magnetic state, whose order, uneven filling of the orbitals or slight distortion can give a site a gradient or an asymmetry that the structure's symmetry forbids.", "Where the asymmetry is near 1, the signs and Vzz's axis say little.", "The remaining notes are on the crystal's structure and ground state.", "r²SCAN can give a metal moments that are too large, or that the real one lacks, and can choose the wrong order.", "r²SCAN's large moments on Mn made several metals' volumes over 5% too large in our tests."], "caution": "The crystal's structure or ground state is in some doubt; see the notes after the results.", "values": {"sites": {"Sb": {"isomer_shift_mm_per_s": 0.14, "quadrupole_coupling_mm_per_s": -4.6, "Vzz_1e21_V_per_m2": 10.5, "asymmetry": 0.92, "Vzz_axis": "along c", "contact_hyperfine_field_T": null}}}, "structure": {"cell": {"a": 10.088, "c": 4.839}, "sites": [["Mn", "16k", 0.0829, 0.2052, 0], ["Si", "4a", 0, 0, 0.25], ["Sb", "8h", 0.1491, 0.6491, 0]], "relaxed_in": "r²SCAN", "starting_structure": "a guess, made by putting other elements into another crystal's structure, and relaxing or resizing it with learned potentials"}, "ground_state": {"method": "r²SCAN", "program": "dft", "energy_above_hull_meV_per_atom": 105, "magnetic_order": "antiferromagnetic"}, "notes_on_the_results": {"notes": ["At Sb the calculation gives a contact hyperfine field of size 37.2 T.", "By Löwdin's projections, Sb's valence shell holds 1.74 s and 3.88 p electrons, of which the p orbital along the axis of Vzz holds 1.26 electrons, and the two across it 1.31 each on average. These counts move charge from anions to cations, so they compare only between sites with like neighbours, and to about 0.03 electron. In our tests an imbalance of under 0.2 electron followed the gradient poorly. In a few test crystals an s electron was worth about −19 mm/s of shift, and a p electron +1.", "The remaining notes are on the crystal's structure and ground state.", "Against the structure on which the magnetic orders were first compared, the lowest one's relaxation strains the crystal by up to 2.4% and shifts atoms by up to 0.07 Å."]}, "run_times": {"this_property": ["r²SCAN single point with electric field gradients, 2 runs (28 atoms, spin-polarised): 67 s (108 k-points) and 2.2 min (275 k-points) on 16 vCPUs (Intel Xeon).", "r²SCAN single point (28 atoms, 180 k-points, spin-polarised): 2.6 min on 16 vCPUs (Intel Xeon).", "Together these used 95 vCPU-minutes."]}}